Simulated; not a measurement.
{"formula": "CdC12N2H10Br2", "space_group": "P-1", "property": "Bader charges", "method": {"name": "r²SCAN+rVV10, with Bader's analysis of the density", "program": "our DFT code", "known_error": "In our tests on over 100 crystals, our DFT code's and VASP's mean charges of an element differed by 0.01 e in the median, and by about 0.3 e at most, in perchlorates, where our DFT code's match a calculation with all the electrons."}, "notes": ["Sites are numbered by element in the order of the structure's list, and are given only where an element's atoms differ by 0.05 e or more.", "A Bader charge is not an oxidation state: in a salt it's usually smaller, and in an alloy it also counts how the atoms share the space.", "Our own script averages the atoms' charges, and gives any maximum of the density on a bond between two like atoms of a non-metal or metalloid to those atoms.", "The remaining notes are on the crystal's structure and ground state.", "The gap in r²SCAN+rVV10 is typically 20 to 30% too narrow, by our tests."], "structure": {"cell": {"a": 3.866, "b": 8.739, "c": 9.343, "alpha": 77.65, "beta": 86.9, "gamma": 82.24}, "sites": [["N", "2i", 0.0608, 0.8333, 0.8277], ["H", "2i", 0.1381, 0.3499, 0.0294], ["H", "2i", 0.1403, 0.5176, 0.2108], ["H", "2i", 0.176, 0.6258, 0.3904], ["H", "2i", 0.2823, 0.8492, 0.4724], ["H", "2i", 0.2613, 1.003, 0.6696], ["Cd", "1a", 0, 0, 0], ["C", "2i", 0.0447, 0.3107, 0.141], ["C", "2i", 0.0653, 0.5687, 0.4943], ["C", "2i", 0.0467, 0.4035, 0.2435], ["C", "2i", 0.068, 0.6528, 0.6122], ["C", "2i", 0.1862, 0.8012, 0.5819], ["C", "2i", 0.1757, 0.8869, 0.6908], ["Br", "2i", 0.5285, 0.8109, 0.1658]], "relaxed_in": "r²SCAN+rVV10", "starting_structure": "a measured one from the Crystallography Open Database"}, "values": {"mean_charges_e": {"N": -1.33, "H": 0.08, "Cd": 1.15, "C": 0.16, "Br": -0.63}, "charges_of_unlike_sites_e": {"C1": 0.52, "C2": -0.03, "C3": -0.02, "C4": 0.0, "C5": -0.03, "C6": 0.53}, "mean_basin_volumes_Å3": {"N": 13.8, "H": 6.0, "Cd": 16.3, "C": 10.6, "Br": 35.7}}, "ground_state": {"method": "r²SCAN+rVV10", "program": "our DFT code", "energy_above_hull_meV_per_atom": 191, "magnetic_order": "none"}, "run_times": {"this_property": ["Our DFT code, r²SCAN+rVV10 single point with Bader charges (27 atoms, 144 k-points): 17 s on 16 vCPUs (AMD EPYC)."]}}